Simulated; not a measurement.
{"formula": "URu4B4", "space_group": "I4_1/acd", "property": "altermagnetism and spin splitting", "method": {"name": "r²SCAN", "program": "dft", "known_error": "Its classing of a given order agreed with a second analysis for all 137 antiferromagnets in our tests, so it is as sure as the calculated order and structure."}, "notes": ["The values leave out spin–orbit coupling.", "The remaining notes are on the crystal's structure and ground state.", "A partly filled 5f shell has several states in r²SCAN, and a calculation can end in one that is up to 0.1 eV per atom above the lowest, with another gap and another ranking of the magnetic orders. In our tests, r²SCAN's volumes for metals with moments on uranium ran from 4% too small to 7% too large.", "The moments on uranium are the spins alone, without the orbital moment, which opposes the spin and is usually as large or larger. The real moments on uranium, and their order, may be quite different, and in many such metals they vanish.", "DFT can miss strong correlation in the 5f bands of uranium, so the real states at the Fermi level may be quite different.", "r²SCAN can give a metal moments that are too large, or that the real one lacks, and can choose the wrong order."], "caution": "Some of these results are doubtful; see the notes after them.", "values": {"is_altermagnet": false, "largest_spin_moment_within_a_sphere_μB": 1.74, "best_other_order_less_best_altermagnet_meV_per_magnetic_atom": -2.8}, "structure": {"origin_choice": 2, "cell": {"a": 7.467, "c": 15.031}, "sites": [["U", "8b", 0, 0.25, 0.125], ["Ru", "32g", 0.1137, 0.1004, 0.4363], ["B", "32g", 0.1434, 0.0821, 0.2928]], "relaxed_in": "r²SCAN", "starting_structure": "a measured one from the Crystallography Open Database"}, "ground_state": {"method": "r²SCAN", "program": "dft", "energy_above_hull_meV_per_atom": 0, "magnetic_order": "antiferromagnetic"}, "notes_on_the_results": {"notes": ["In the calculated order, spins are parallel out to 5.28 Å, and opposed in all of the U–U pairs at 5.30 Å and in none at 7.47 Å. The real crystal's pattern can be another.", "It isn't an altermagnet, since an inversion takes one spin's atoms to the other's, which makes the two spins' bands the same at every k-point. Of the orders that were searched, the best altermagnet lies within 4 meV per U of it, which is too close to rank. That compares the best order of each sort on the structure and k-points of the search's rougher runs, and so leaves out what each gains by relaxing. The two oppose about the same shares of the near pairs of spins, so a list of orders by those shares may show them as one.", "The remaining notes are on the crystal's structure and ground state.", "Spin–orbit coupling takes the ground state's density of states at the Fermi level from 0.06 to 0.14 per eV per atom."]}}